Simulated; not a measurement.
{"material": "amorphous Ge₀.₇Si₀.₃O₂ on GaN", "family": "amorphous insulators on GaN and silicon carbide", "design": {"channel": "GaN", "host": "Ge", "guest": "Si", "share": 0.3, "nitrogen": 0}, "what": "one cell of amorphous Ge₀.₇Si₀.₃O₂", "formula": "Ge26O74Si11", "method": "Quenched from the melt with the learned potential PET-MAD, which also gave the vibrations, and relaxed with its cell in r²SCAN (our DFT code). The gap with vibrations is from one snapshot, so its difference from the gap at rest is noisy. A gap is at Γ. It passes over one filled level for every 20 anions, and up to as many empty ones that are spread over fewer than ten atoms. The optical permittivity is from r²SCAN in VASP.", "check_against_measurements": {"summary": "Barriers for holes were compared with 18 photoemission values from three groups, mostly of simple oxides on GaN. A change of insulator within one group's values was 0.63 eV off, against 1.03 eV for predicting no change, but among the metal oxides alone it was hardly better than predicting no change. Barriers for electrons failed the same check (1.6 eV off, no better than no change), and oxynitrides, the interface's own dipole and the other properties are unchecked.", "properties": {"barrier for holes": {"bar": "missed, with an error in a change of 0.63 eV, where 0.5 was allowed and predicting no change gives 1.03", "least_change_taken_as_resolved": "0.65 eV"}}, "failed": {"barrier for electrons": "an error in a change of 1.63 eV, against a bar of 0.50 and 1.60 for predicting no change"}}, "caveats": ["The hybrid's gaps of these glasses can miss those of real films by about 2 eV either way. Silica's is 9.9 eV against a measured 8.9 (Afanas'ev and Stesmans, 2000), and MgO's barriers on GaN are 2.3 eV for holes and 0.1 for electrons, against a measured 1.2 and 2.8 (Supardan and colleagues, 2019)."], "caution": "Some of these results are doubtful; see the notes after them.", "quench_ps": 14.4, "partly_crystallised": false, "density_g_cm3": 3.0, "optical_permittivity_zz": 2.335, "gap_ev": {"r2scan": 3.694, "hse06": 4.901, "dielectric_dependent_pbe0": 7.605, "dielectric_dependent_pbe0_with_vibrations": 7.521}, "cations": {"Ge": {"anions_around": 4.077, "median_bond_angstrom": 1.748}, "Si": {"anions_around": 4.091, "median_bond_angstrom": 1.622}}, "largest_force_left_ev_angstrom": 0.054, "structure_from_learned_potential": {"lattice_angstrom": [[12.304, 0.0, 0.0], [0.0, 12.304, 0.0], [0.0, 0.0, 12.304]], "sites_fractional": [["Ge", 0.3872, 0.1847, 0.7479], ["O", 0.0909, 0.2391, 0.9785], ["Si", 0.1184, 0.1633, 0.0839], ["O", 0.6266, 0.3112, 0.6055], ["O", 0.7894, 0.4296, 0.716], ["Ge", 0.1547, 0.8638, 0.8829], ["Ge", 0.2846, 0.2917, 0.1924], ["O", 0.976, 0.3579, 0.6149], ["O", 0.6879, 0.0144, 0.0638], ["O", 0.9753, 0.1101, 0.8626], ["O", 0.5087, 0.9525, 0.617], ["Ge", 0.3221, 0.4195, 0.6284], ["Si", 0.3894, 0.9982, 0.5797], ["O", 0.6299, 0.3242, 0.8381], ["O", 0.1845, 0.4131, 0.6544], ["O", 0.1355, 0.2254, 0.5182], ["O", 0.8987, 0.9356, 0.9704], ["O", 0.1493, 0.2468, 0.1806], ["O", 0.0305, 0.0175, 0.5505], ["Ge", 0.5517, 0.6018, 0.4484], ["O", 0.7513, 0.0745, 0.3483], ["O", 0.5189, 0.1494, 0.7854], ["Ge", 0.9898, 0.9488, 0.0854], ["Ge", 0.0465, 0.7021, 0.0488], ["O", 0.9478, 0.3219, 0.8442], ["O", 0.1334, 0.7336, 0.9365], ["O", 0.5691, 0.1181, 0.2327], ["O", 0.3759, 0.2486, 0.0904], ["O", 0.9795, 0.1281, 0.3562], ["O", 0.1932, 0.0558, 0.3852], ["Ge", 0.7413, 0.9139, 0.1446], ["Si", 0.6096, 0.1976, 0.867], ["O", 0.0353, 0.8204, 0.131], ["O", 0.7301, 0.2302, 0.1746], ["O", 0.8602, 0.9831, 0.7675], ["Ge", 0.8289, 0.8466, 0.7135], ["Ge", 0.5496, 0.7265, 0.9028], ["O", 0.2869, 0.9005, 0.8475], ["Si", 0.9897, 0.896, 0.5137], ["O", 0.846, 0.1936, 0.685], ["O", 0.225, 0.0926, 0.0542], ["O", 0.7553, 0.797, 0.068], ["Si", 0.6378, 0.9375, 0.6074], ["Ge", 0.6414, 0.3412, 0.4654], ["O", 0.4807, 0.6844, 0.7877], ["O", 0.5601, 0.2535, 0.3887], ["Ge", 0.3084, 0.5761, 0.4269], ["Ge", 0.6767, 0.1988, 0.3109], ["Ge", 0.8081, 0.7379, 0.95], ["Si", 0.3891, 0.9078, 0.9359], ["O", 0.4344, 0.6049, 0.3659], ["Ge", 0.8808, 0.0287, 0.3306], ["O", 0.328, 0.2385, 0.3172], ["O", 0.6227, 0.482, 0.4576], ["Si", 0.4872, 0.5923, 0.6958], ["Ge", 0.6368, 0.141, 0.1113], ["Ge", 0.6523, 0.3933, 0.7171], ["O", 0.6751, 0.8728, 0.2592], ["Ge", 0.3265, 0.1024, 0.3565], ["O", 0.2669, 0.674, 0.522], ["O", 0.0894, 0.9638, 0.9655], ["O", 0.4552, 0.7944, 0.1998], ["O", 0.7026, 0.0476, 0.6408], ["O", 0.0972, 0.5901, 0.1215], ["O", 0.2801, 0.4315, 0.1743], ["O", 0.92, 0.9115, 0.4019], ["O", 0.5754, 0.1918, 0.9932], ["O", 0.0938, 0.8183, 0.4955], ["O", 0.3405, 0.8299, 0.0308], ["O", 0.3032, 0.8996, 0.5634], ["O", 0.4164, 0.0301, 0.9742], ["O", 0.3876, 0.2984, 0.6627], ["O", 0.3647, 0.0083, 0.2552], ["Si", 0.0366, 0.2257, 0.8608], ["O", 0.6887, 0.8455, 0.6924], ["O", 0.9171, 0.661, 0.0028], ["Si", 0.9737, 0.9801, 0.8659], ["O", 0.7186, 0.1257, 0.8445], ["O", 0.4856, 0.868, 0.4016], ["O", 0.5072, 0.6457, 0.5769], ["O", 0.3119, 0.6468, 0.1338], ["O", 0.508, 0.8636, 0.8984], ["O", 0.3179, 0.2097, 0.8696], ["O", 0.6816, 0.9023, 0.4894], ["O", 0.644, 0.6944, 0.3942], ["O", 0.5877, 0.5153, 0.7259], ["O", 0.7576, 0.2946, 0.3972], ["O", 0.3734, 0.5266, 0.7035], ["O", 0.8743, 0.9613, 0.1927], ["Ge", 0.3912, 0.8753, 0.2962], ["Ge", 0.6219, 0.8336, 0.3817], ["O", 0.0242, 0.0815, 0.1258], ["O", 0.2699, 0.8178, 0.3444], ["O", 0.3393, 0.0724, 0.6775], ["O", 0.9093, 0.8356, 0.6], ["Ge", 0.8842, 0.3278, 0.717], ["O", 0.8688, 0.7674, 0.8217], ["Ge", 0.2194, 0.5582, 0.1896], ["Ge", 0.3415, 0.148, 0.9962], ["Si", 0.4008, 0.7326, 0.0972], ["Ge", 0.0826, 0.1105, 0.4539], ["O", 0.0517, 0.9023, 0.7865], ["O", 0.3352, 0.4506, 0.49], ["O", 0.4018, 0.076, 0.4737], ["O", 0.685, 0.6856, 0.8975], ["Ge", 0.1033, 0.3004, 0.6335], ["O", 0.4935, 0.6751, 0.0233], ["O", 0.1149, 0.2235, 0.7538], ["Si", 0.7809, 0.0929, 0.7348], ["Ge", 0.2339, 0.8068, 0.4821], ["O", 0.2039, 0.574, 0.33]]}, "structure_after_r2scan": {"lattice_angstrom": [[12.408, 0.242, -0.05], [0.242, 12.372, 0.17], [-0.05, 0.17, 12.196]], "sites_fractional": [["Ge", 0.3862, 0.1807, 0.7478], ["O", 0.0824, 0.2381, 0.9752], ["Si", 0.1173, 0.1618, 0.0816], ["O", 0.601, 0.3203, 0.6045], ["O", 0.7835, 0.4246, 0.69], ["Ge", 0.1544, 0.861, 0.8823], ["Ge", 0.2813, 0.2872, 0.192], ["O", 0.9754, 0.3532, 0.601], ["O", 0.6828, 0.0174, 0.0692], ["O", 0.9877, 0.1124, 0.8408], ["O", 0.5107, 0.9473, 0.6215], ["Ge", 0.3236, 0.4175, 0.623], ["Si", 0.3895, 0.9929, 0.5875], ["O", 0.638, 0.3211, 0.8366], ["O", 0.1831, 0.4213, 0.6263], ["O", 0.1365, 0.2208, 0.5155], ["O", 0.8994, 0.9548, 0.9677], ["O", 0.1492, 0.2436, 0.1766], ["O", 0.0287, 0.0198, 0.5537], ["Ge", 0.5543, 0.6071, 0.4557], ["O", 0.7498, 0.074, 0.3436], ["O", 0.5215, 0.1561, 0.7803], ["Ge", 0.9897, 0.9526, 0.0835], ["Ge", 0.0455, 0.7026, 0.0502], ["O", 0.9425, 0.3207, 0.8309], ["O", 0.1327, 0.7324, 0.9389], ["O", 0.5645, 0.119, 0.238], ["O", 0.3735, 0.238, 0.0939], ["O", 0.975, 0.1319, 0.3554], ["O", 0.1889, 0.0516, 0.3871], ["Ge", 0.7449, 0.9161, 0.148], ["Si", 0.6102, 0.1971, 0.8655], ["O", 0.0309, 0.8205, 0.1292], ["O", 0.7173, 0.2342, 0.1752], ["O", 0.8623, 0.9871, 0.7628], ["Ge", 0.8344, 0.8505, 0.7164], ["Ge", 0.5492, 0.7209, 0.9047], ["O", 0.2836, 0.8973, 0.8445], ["Si", 0.9935, 0.8991, 0.518], ["O", 0.8354, 0.1949, 0.6761], ["O", 0.2233, 0.0906, 0.048], ["O", 0.7609, 0.8062, 0.0646], ["Si", 0.6392, 0.9404, 0.6098], ["Ge", 0.6307, 0.3451, 0.464], ["O", 0.4714, 0.6727, 0.7986], ["O", 0.5509, 0.2699, 0.3781], ["Ge", 0.3183, 0.5826, 0.4277], ["Ge", 0.6687, 0.2008, 0.3132], ["Ge", 0.8074, 0.7346, 0.9532], ["Si", 0.3862, 0.9032, 0.9318], ["O", 0.4407, 0.6186, 0.3677], ["Ge", 0.8813, 0.0325, 0.3297], ["O", 0.3203, 0.2349, 0.3216], ["O", 0.6287, 0.4868, 0.4537], ["Si", 0.4838, 0.5845, 0.7045], ["Ge", 0.6295, 0.1431, 0.1147], ["Ge", 0.6501, 0.3925, 0.7132], ["O", 0.6855, 0.8613, 0.2619], ["Ge", 0.3194, 0.0986, 0.3608], ["O", 0.2702, 0.6727, 0.5265], ["O", 0.0899, 0.9618, 0.9636], ["O", 0.4537, 0.7936, 0.2025], ["O", 0.696, 0.0514, 0.6413], ["O", 0.1029, 0.5929, 0.1263], ["O", 0.2778, 0.4263, 0.1714], ["O", 0.9256, 0.9154, 0.4032], ["O", 0.5693, 0.1903, 0.9906], ["O", 0.1, 0.8224, 0.5032], ["O", 0.3412, 0.8252, 0.029], ["O", 0.308, 0.8948, 0.5719], ["O", 0.4134, 0.0237, 0.969], ["O", 0.367, 0.2844, 0.6499], ["O", 0.361, 0.0093, 0.2575], ["Si", 0.0383, 0.2292, 0.8522], ["O", 0.6956, 0.8484, 0.6952], ["O", 0.9185, 0.6577, 0.0088], ["Si", 0.9775, 0.9851, 0.8615], ["O", 0.7191, 0.1225, 0.8454], ["O", 0.4898, 0.8715, 0.4018], ["O", 0.4994, 0.6396, 0.5839], ["O", 0.3214, 0.6403, 0.1359], ["O", 0.5041, 0.8575, 0.8923], ["O", 0.3221, 0.2129, 0.8703], ["O", 0.6827, 0.911, 0.4899], ["O", 0.6486, 0.7001, 0.4161], ["O", 0.5929, 0.517, 0.7368], ["O", 0.7477, 0.2835, 0.4088], ["O", 0.3796, 0.5084, 0.7113], ["O", 0.8754, 0.9658, 0.192], ["Ge", 0.3923, 0.8753, 0.2986], ["Ge", 0.6266, 0.8375, 0.3867], ["O", 0.0285, 0.0797, 0.1276], ["O", 0.2749, 0.8192, 0.3505], ["O", 0.3431, 0.0637, 0.6887], ["O", 0.9144, 0.8373, 0.6032], ["Ge", 0.8821, 0.3242, 0.7009], ["O", 0.8717, 0.7724, 0.8298], ["Ge", 0.2264, 0.557, 0.1905], ["Ge", 0.3408, 0.1433, 0.9964], ["Si", 0.4044, 0.7294, 0.101], ["Ge", 0.0791, 0.1108, 0.454], ["O", 0.0511, 0.9008, 0.7847], ["O", 0.3567, 0.4568, 0.4894], ["O", 0.3953, 0.0727, 0.4799], ["O", 0.6868, 0.6845, 0.9004], ["Ge", 0.1076, 0.3063, 0.6237], ["O", 0.5018, 0.6745, 0.0315], ["O", 0.125, 0.2407, 0.7529], ["Si", 0.7772, 0.0947, 0.7318], ["Ge", 0.2385, 0.8081, 0.489], ["O", 0.2147, 0.5735, 0.3313]]}, "notes_on_the_results": {"known_limit": "Against 12 measured cases on GaN and SiC, ten of this method's conduction edges were within about 0.8 eV, as often high as low. MgO's was about 3 eV too low, and that of an oxide of Al and Ti 1.5 eV too high. So a change in the barrier for electrons between insulators was no better than predicting none. "}, "run_times": ["r²SCAN and HSE06 on the channel's crystal in our DFT code (4 atoms): 11 s on 16 vCPUs (Intel Xeon).", "melt, quench and vibrations of the glass with PET-MAD, 6 runs (111 atoms): 1,515 to 1,641 s each on 4 vCPUs (AMD EPYC).", "r²SCAN relaxation of the glass in our DFT code, 6 runs (111 atoms): 100 to 684 s each on 16 vCPUs (AMD EPYC).", "levels of the glass in our DFT code, once with HSE06 and twice with dielectric-dependent PBE0, 6 runs (111 atoms): 326 to 715 s each on 16 vCPUs (AMD EPYC, Intel Xeon).", "melt and quench of the insulator on the channel with PET-MAD, 10 runs (297 atoms): 781 to 1,289 s each on 16 vCPUs (AMD EPYC, Intel Xeon).", "r²SCAN relaxation of the stack in our DFT code, 10 runs (387 atoms): 376 to 726 s each on 16 vCPUs (AMD EPYC)."]}